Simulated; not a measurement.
{"step": "Al(CH3)2ClF* + RhF5* → Rh(CH3)F5* + Al(CH3)ClF*", "face": "RhAl(110)", "about": "Part of a network of reactions for the thermal atomic layer deposition of RhAl on itself. The slab was cut from the crystal at rev-vdW-DF2's lattice (a = 2.990 Å), and is 6.4 Å thick, with its lowest 50% of atoms held and Al and Rh outermost. In rev-vdW-DF2 it had the lowest surface energy of 8 endings of 5 low-index faces that aren't polar, each in its smallest cell, at chemical potentials midway between those of the film's equilibria with its two neighbouring solids. In rev-vdW-DF2's tests of this slab with Cl, CO and an adatom, a finer k-mesh than the energies' moved an energy of adsorption by up to 0.04 eV (2.3%), a wider cell (where the site was the same) by 0.009 eV (0.5%), and more held layers by 0.06 eV (3.7%), where the percentages are of those energies' mean size.", "method": "Plane-wave PAW DFT in our DFT code. rev-vdW-DF2 made the structures and vibrations, from starts that learned potentials proposed, and r²SCAN+rVV10, optB88-vdW and RPBE are single points on those structures. optB88-vdW is close kin to rev-vdW-DF2, so their agreement shows little, and RPBE has no dispersion, so it binds large fragments too weakly. A star marks what is adsorbed. Each fragment is alone in its cell on a clean face, where a film that grows is crowded and rough. Energies are electronic, with no zero-point energy unless they say so. The slab is Al56Rh56, with its lowest 56 atoms held, in a cell of 1.77 nm² by 25 Å, with a dipole correction. Its k-mesh is 2×2 shifted for structures and 2×2 shifted for energies, which are extrapolated from a Gaussian smearing of 0.2 eV. Each energy had a search for lower electronic states. rev-vdW-DF2's also tested for a magnet, and the other methods have spin only where it found one. Wavenumbers are with the slab held still, so by the reduced mass the stretch of a bond to one of its atoms is too low, by up to about half where that atom is much the lighter. Reactants and products are each at their lowest found, and apart, from runs that aren't among those timed here. Atoms count as bonded within 1.22 times the sum of their covalent radii plus 0.1 Å, and hollows of different stacking aren't told apart.", "search": "The learned potential PET-MAD began 36 scans and 80 guesses with the bonds half made, and refined the lowest. Another learned potential climbed from 32 copies of the lowest tops. DFT tried 2 of the lowest paths, and a lower one may exist. Moves between sites and conformers are taken to be faster than the step. One calculator jumped between all these structures, which is the likely cause of any warning on its trajectory's energy.", "known_errors": ["Against 15 barriers of small molecules on Ru, Rh, Ir and NiAl, derived from measurements (three are those of functionals that match molecular beams, one of them RPBE), the mean absolute error was 0.41 eV (46% of the mean size) in rev-vdW-DF2, 0.50 (55%) in r²SCAN+rVV10, 0.35 (39%) in optB88-vdW and 0.16 (18%) in RPBE. On average rev-vdW-DF2 put the 7 from the gas 0.56 eV (77%) too low, the 5 splittings on the surface 0.29 eV (31%) too low and the 3 recombinations 0.28 eV (22%) too high. In rev-vdW-DF2, 29 differences between them of over 0.2 eV (0.87 on average) were 58% off, and 86% had the right sign. So rev-vdW-DF2 missed our pass mark (0.2 eV and 25%, with differences under 50% off and 85% right in sign). RPBE met it. Trends between faces are barely tested. No measured case had a halogen, a precursor or a large ligand, or was on Mo or a silicide.", "In all 26 whole reactions that were checked against tabulated enthalpies (of metal halides, carbonyls and RuO₄), all four methods put the way from the gaseous precursor to the film too far uphill, by a mean 1.6 to 1.9 eV a molecule (47% to 57% of the mean size). Their spread doesn't show this error, and how it's shared among the steps is unknown.", "A random 162 steps were searched again on PET-MAD alone, about three times as hard and from another seed. In rev-vdW-DF2 its top was over 0.1 eV lower (about 14% of a typical barrier) in 24, and that much higher in 11. Only 10 of the lower ones were converged saddles that lead to the products, and those were at most 0.5 eV lower.", "As a test of the program alone, VASP made r²SCAN+rVV10 single points on the same structures for 1099 steps of smaller fragments without spin. Its barriers differed from our DFT code's by a mean 0.004 eV (0.6% of their mean size), and by at most 0.03."], "outcome": "On the lowest proposed path DFT couldn't converge this step's saddle, so the barrier is only an estimate, which may be too high or too low. The top is no stationary point: DFT relaxed it with its reacting coordinates held where PET-MAD's path was highest, and with springs on any other bond within the adsorbate that was about to part. ", "reaction_energy_eV": {"rev-vdW-DF2": 0.78, "r²SCAN+rVV10": 0.96, "optB88-vdW": 0.97, "RPBE": 0.64, "range": "0.33 eV, 39% of their mean size (0.19 eV without RPBE)", "signs": "agree"}, "in_rev-vdW-DF2": {"apart": {"Al(CH3)2ClF*": "Cl to 1 Rh; F to 1 Al", "RhF5*": "Rh to 1 Rh; F to 1 Al (×4)", "Al(CH3)ClF*": "Al to 1 Al and 1 Rh; Cl to 1 Rh; F to 1 Al", "Rh(CH3)F5*": "F to 1 Al (×2); F to 1 Rh"}, "at_the_top": {"bonds_to_the_slab_Å": {"Cl10–Rh(s)": [2.53], "F11–Al(s)": [1.86], "Rh12–Rh(s)": [2.55], "F13–Al(s)": [1.75], "F15–Al(s)": [1.75], "F16–Al(s)": [1.75], "F17–Al(s)": [1.77]}, "own_bonds_Å": {"Al1–C2": 1.95, "Al1–C6": 2.34, "Al1–Cl10": 2.3, "Al1–F11": 1.82, "Rh12–F13": 2.27, "Rh12–F14": 1.94, "Rh12–F15": 2.28, "Rh12–F16": 2.27, "Rh12–F17": 2.27}, "bader_charge_e": -3.37, "bader_charges_e": {"Al1": 2.25, "C2": -0.72, "C6": -0.58, "Cl10": -0.69, "F11": -0.95, "Rh12": 1.14, "F13": -0.85, "F14": -0.54, "F15": -0.83, "F16": -0.83, "F17": -0.83}, "work_function_eV": {"clean": 5.02, "with_it": 5.77}, "d_band_centre_of_the_bonded_atoms_when_clean_eV": -1.62, "moment_of_the_cell_μB": 2.37, "largest_move_of_a_slab_atom_Å": 0.34, "wavenumbers_cm-1": "48i 41 53 60 61 74 80 87 91 97 101 118 122 138 155 161 166 171 187 197 211 238 247 260 271 289 297 324 440 461 477 483 498 506 612 637 647 675 709 965 1180 1392 1398 1403 1411 2933 2949 3005 3016 3060 3079", "structure_Å": "Al1 0.00 0.00 3.48; C2 0.83 1.34 4.63; H3 1.75 0.95 5.09; H4 1.09 2.24 4.05; H5 0.16 1.64 5.45; C6 -0.41 -2.22 4.11; H7 0.18 -2.77 3.37; H8 -0.08 -2.47 5.13; H9 -1.49 -2.33 4.02; Cl10 -1.76 1.02 2.40; F11 1.01 -0.15 1.97; Rh12 -1.50 -4.18 2.26; F13 -1.45 -1.97 1.72; F14 -2.14 -4.81 3.98; F15 -1.67 -6.42 1.93; F16 -3.67 -3.56 1.94; F17 0.67 -4.82 2.06; Rh(s) -1.55 0.95 -0.11; Al(s) 0.94 0.05 0.12; Rh(s) -1.50 -4.31 -0.29; Al(s) -1.54 -1.69 0.00; Al(s) -1.50 -6.88 0.25; Al(s) -3.98 -3.40 0.22; Al(s) 0.94 -5.14 0.34"}}, "notes": ["Whatever has over nine atoms other than H is in a wider cell than the rest. Each energy is taken against its own cell's clean slab.", "Past the top further bonds part, to give Al(CH3)ClF2* + Rh(CH3)* + 4 F*, so the path doesn't end at the equation's products, and any backward rate follows only from detailed balance.", "In r²SCAN+rVV10, optB88-vdW the top lies below the reactants or the products, so the barrier is only the rise to the higher of those."], "run_times": ["a search for a fragment's poses with the learned potential PET-MAD (123 atoms): 803 s on 16 vCPUs (AMD EPYC).", "a search for a step's saddles with the learned potential PET-MAD (129 atoms): 4,981 s on 16 vCPUs (AMD EPYC).", "rev-vdW-DF2 search for a saddle and its ends in our DFT code, with the learned potential PET-MAD choosing the steps (129 atoms): 11,884 s on 16 vCPUs (AMD EPYC).", "rev-vdW-DF2 relaxation of a slab in our DFT code (112 atoms): 67 s on 16 vCPUs (AMD EPYC).", "rev-vdW-DF2 single point on a slab in our DFT code, with a search for lower electronic states, 3 runs (112 to 129 atoms): 44 to 496 s each on 16 vCPUs (AMD EPYC).", "r²SCAN+rVV10 single point on a slab in our DFT code, with a search for lower electronic states, 2 runs (112 to 129 atoms): 207 to 577 s each on 16 vCPUs (AMD EPYC).", "optB88-vdW single point on a slab in our DFT code, with a search for lower electronic states, 2 runs (112 to 129 atoms): 58 to 560 s each on 16 vCPUs (AMD EPYC, Intel Xeon).", "RPBE single point on a slab in our DFT code, with a search for lower electronic states, 2 runs (112 to 129 atoms): 45 to 590 s each on 16 vCPUs (AMD EPYC, Intel Xeon).", "searches for saddles and their ends with a learned potential, and not DFT (129 atoms): 51 s on one shared H100.", "rev-vdW-DF2 force constants of an adsorbate by finite differences in our DFT code, 3 runs (129 atoms): 1,484 to 2,190 s each on 16 vCPUs (AMD EPYC)."]}